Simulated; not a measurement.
{"formula": "CsSi", "space_group": "P-43n", "property": "band gap under pressure", "method": {"name": "r²SCAN, from cells of slightly less and more volume with the shape and atoms relaxed, at 0 K", "program": "our DFT code", "known_error": "In our tests of r²SCAN on nine mostly stiff crystals without moments, the gap's dE/d ln V was on average 1.0 eV from the measured one and its dE/dP 7 meV per GPa, though a soft crystal's error per GPa can be many times that."}, "notes": ["The remaining notes are on the crystal's structure and ground state.", "The gap in r²SCAN is typically 20 to 30% too narrow, by our tests."], "caution": "The crystal's structure or ground state is in some doubt; see the notes after the results.", "structure": {"cell": {"a": 13.621}, "sites": [["Cs", "8e", 0.1666, 0.1666, 0.1666], ["Cs", "24i", 0.0661, 0.1416, 0.6628], ["Si", "8e", 0.4373, 0.4373, 0.4373], ["Si", "24i", 0.0587, 0.4329, 0.6882]], "relaxed_in": "r²SCAN", "starting_structure": "a measured one from the Crystallography Open Database"}, "values": {"gap_slope_with_pressure_meV_per_GPa": 122, "gap_slope_with_log_volume_eV": -1.63, "least_direct_gap_slope_with_log_volume_eV": -1.63, "hydrostatic_bulk_modulus_GPa": 13.4}, "ground_state": {"method": "r²SCAN", "program": "our DFT code", "energy_above_hull_meV_per_atom": 0, "band_gap_eV": 1.89, "magnetic_order": "none"}, "notes_on_the_results": {"notes": ["With 2% less and more volume (steps of 0.02 in ln V), and the shape and atoms relaxed, the pressure changes by +0.28 and −0.25 GPa, which is a bulk modulus of 13.4 GPa.", "The r²SCAN gap changes by +33 meV when squeezed and by −33 meV when stretched, so dE/d ln V is −1.63 eV and dE/dP is 121.7 meV per GPa.", "The gap stays direct, so the least direct gap has nearly the same slope.", "The remaining notes are on the crystal's structure and ground state.", "Only estimates put some other structures of this formula higher, so one may still be lower. They rest on stored DFT results in VASP's r²SCAN, shifted by a fit to the scale of our DFT code's r²SCAN. Only the shift depends on structures that a learned potential relaxed."]}, "run_times": {"this_property": ["Our DFT code, r²SCAN relaxation in a fixed cell, 3 runs (64 atoms, 3×3×3 k-mesh): from 29 s (1 step) to 63 s (4 steps) on 16 vCPUs (AMD EPYC), summing to 2.5 min.", "Our DFT code, r²SCAN single point with band energies, 3 runs (64 atoms, 4 k-points, bands at 21 k-points): 72 s to 1.8 min each on 16 vCPUs (AMD EPYC), summing to 4.4 min.", "Together these used 1.8 vCPU-hours."]}}